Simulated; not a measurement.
{"formula": "PbHg2Cl6", "space_group": "P-1", "property": "spin–orbit splittings at the band edges", "method": {"name": "r²SCAN with spin–orbit coupling", "program": "dft", "known_error": "In our tests on 11 semiconductors with no atom heavier than tellurium, r²SCAN's split-off energies were typically 5% under the measured ones (in Carrier and Wei, arXiv:cond-mat/0403409), while its gaps are usually too narrow, and its spin splittings have had only one test against measurement (Sakano et al., arXiv:1205.3005)."}, "notes": ["The bands, and so the gap, were made self-consistent with spin–orbit coupling, with no atom moved.", "The crystal has an inversion, which with time reversal keeps every level twofold, so no band's spins are split.", "Coordinates of k are in the reciprocal axes of the conventional cell.", "The remaining notes are on the crystal's structure and ground state.", "Without spin–orbit coupling, the gap in r²SCAN+rVV10 of a halide of Tl or Pb is typically about 10% too narrow."], "values": {"r²SCAN_gap_without_the_coupling_eV": 2.86, "r²SCAN_gap_with_the_coupling_eV": 2.76, "valence_top_at": "zone-boundary point k = (0.5, 0, 0)", "conduction_bottom_at": "zone-boundary point k = (0, 0, 0.5)", "valence_spin_splitting_meV": 0, "valence_spin_splitting_coefficient_α_eV_Å": 0, "conduction_spin_splitting_meV": 0, "conduction_spin_splitting_coefficient_α_eV_Å": 0}, "structure": {"cell": {"a": 4.076, "b": 6.591, "c": 9.797, "alpha": 75.34, "beta": 94.68, "gamma": 84.52}, "sites": [["Pb", "1a", 0, 0, 0], ["Hg", "2i", 0.3465, 0.3857, 0.3391], ["Cl", "2i", 0.0843, 0.4354, 0.8397], ["Cl", "2i", 0.2098, 0.7541, 0.4828], ["Cl", "2i", 0.5228, 0.0824, 0.1828]], "relaxed_in": "r²SCAN+rVV10", "starting_structure": "a calculated one from the Alexandria database"}, "ground_state": {"method": "r²SCAN+rVV10", "program": "dft", "energy_above_hull_meV_per_atom": 50, "magnetic_order": "none"}, "notes_on_the_results": {"notes": ["Without the coupling, neither edge is a threefold level that lies clear of the other bands, so no split-off energy is given."]}, "run_times": {"this_property": ["r²SCAN single point (9 atoms, 36 k-points): 12 s on 4 vCPUs (Intel Xeon).", "r²SCAN single point (9 atoms, 160 k-points): 14 s on 16 vCPUs (Intel Xeon).", "r²SCAN single point with band energies (9 atoms, 36 k-points, bands at 153 k-points): 12 s on 16 vCPUs (Intel Xeon).", "r²SCAN single point with band energies, 3 runs (9 atoms, 36 k-points): from 12 s (bands at 15 k-points) to 15 s (bands at 44 k-points) on 4 vCPUs (Intel Xeon), summing to 40 s.", "r²SCAN+SOC single point with band energies (9 atoms, 36 k-points, with a search for the band edges over many further k-points): 13 s on 16 vCPUs (Intel Xeon).", "Together these used 14 vCPU-minutes."]}}